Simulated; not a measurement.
{"formula": "Fe2TiSi", "space_group": "Fm-3m", "property": "point defect", "of": {"defect": "Si vacancy"}, "method": {"name": "r²SCAN supercell at one k-point, searched from several starting structures in PBEsol, corrected for its size, and set against HSE06's band edges", "program": "VASP 6.6.1, with our DFT code for the band edges and the permittivity, and pydefect 0.10.1 for the correction", "known_error": "This sort of defect wasn't checked systematically, but donors' levels deeper than 0.1 eV were 0.4 eV from measured ones on average, and anion vacancies' 0.6 eV; formation energies were 0.5 eV off for Schottky and Frenkel pairs, nearly all in halides, and a like calculation of neutral oxygen vacancies was 0.8 eV off."}, "notes": ["Charges from +2 to −4 were calculated, in a supercell of 64 atoms whose images lie 9.8 Å apart. There, at one mean-value k-point, away from Γ, VASP relaxed ten defect structures with PBEsol, and then, with r²SCAN, the best at each charge that the defect held. A relaxation stops, often at its first step in the second functional, once it is predicted to gain under 4 meV more in the first or 8 meV in the second, and that gain is counted. One that runs out of steps may have up to 50 meV left. The size correction (after Kumagai and Oba) uses a static permittivity of 49.", "The remaining notes are on the crystal's structure and ground state.", "In an intermetallic compound, boride, carbide or silicide of a transition metal, the gap in r²SCAN can be too wide as well as too narrow."], "caution": "Some of these results are doubtful; see the notes after them.", "values": {"host_band_gap_eV": 1.93, "stable_charges": [-3, -4], "further_charges_may_be_stable": true, "transition_levels": [{"charges": "-3/-4", "above_valence_band_eV": null, "below_conduction_band_eV": null}], "formation_energy_with_fermi_level_at_valence_band_top_eV": {"-3": null, "-4": 7.48}, "formation_energy_with_fermi_level_in_mid_gap_eV": 3.62, "growth_for_these_energies": {"favours_the_defect": "most", "chemical_potentials_from_elements_at_0_K_eV": {"Si": -1.29}, "in_equilibrium_with": ["elemental Fe", "solid Ti₂Fe₃Si (structure by analogy)"]}, "opposite_growth": {"chemical_potentials_from_elements_at_0_K_eV": {"Si": -0.45}, "in_equilibrium_with": ["solid TiFeSi from the Materials Project", "solid TiFe₄Si₃ (structure by analogy)"], "adds_to_formation_energy_eV": 0.84}}, "structure": {"cell": {"a": 5.644}, "sites": [["Fe", "8c", 0.25, 0.25, 0.25], ["Ti", "4a", 0, 0, 0], ["Si", "4b", 0.5, 0.5, 0.5]], "relaxed_in": "r²SCAN", "starting_structure": "a calculated one from the Materials Cloud three-dimensional crystals database, as copied in the data set Massive Atomic Diversity"}, "ground_state": {"method": "r²SCAN", "program": "our DFT code", "energy_above_hull_meV_per_atom": 0, "magnetic_order": "none"}, "notes_on_the_results": {"notes": ["Aligned by the mean electrostatic potential, HSE06's valence-band top lies 0.52 eV below r²SCAN's, and its conduction-band bottom 0.64 eV above r²SCAN's, whose gap is 0.77 eV with the supercell's settings. Unless it is said below, a deep level stays put while those edges move, so its depth changes by that edge's shift.", "The level (−3/−4) isn't settled: at a charge of −3, its hole might trap itself in so polar a crystal, and no distortion that would trap it was calculated. It isn't known whether the defect can turn positive.", "At a charge of −4, its 8 nearest Fe (at first 2.44 Å away) move about 0.05 Å outwards, and its 6 nearest Ti (at first 2.82 Å away) move about 0.05 Å inwards.", "These further numbers aren't settled. A state at a charge of −3 isn't counted, since a carrier might trap itself more deeply. If it is counted, then by r²SCAN's own states, at −3 and −4, (−3/−4) lies 0.05 eV above the valence-band top. A carrier in a wide orbital is counted from its band edge there, and moves with it from r²SCAN to HSE06. The energy of so spread a hole depends on the cell. At its one k-point, the perfect crystal's highest filled level lies 0.36 eV below the valence-band top.", "Whether a charge more positive than −3 is stable isn't known, since that turns on an energy that this method can't give.", "These numbers aren't settled, and are only for information. With the Fermi level at the valence-band top, the formation energy came out at 7.38 eV or less at a charge of 0, 7.38 eV or less at −1, 7.40 eV or less at −2 and 7.43 eV or less at −3. A bound isn't a run's energy, but that of the next charge with a weakly bound carrier added.", "With the Fermi level less than 0.06 eV below the conduction-band bottom its energy is below zero, so it would form until it had pushed the Fermi level back.", "The size correction reaches 1.6 eV, so the energy at a charge of −4 is less sure. HSE06 may make the gap of a non-magnetic compound of Fe far too wide, as it does pyrite's by over 1 eV, so levels may lie nearer one edge or both than is given. The edges' error also passes into the formation energies of charged states, and of those with a shallow or localised carrier."]}, "run_times": {"this_property": ["Our DFT code, r²SCAN single point (4 atoms, 6×6×6 k-mesh): 4 s on 4 vCPUs (AMD EPYC).", "Our DFT code, HSE06 single point with band energies (4 atoms, 7×7×7 k-mesh, bands at 1 k-point): 14 s on 16 vCPUs (AMD EPYC).", "Our DFT code, r²SCAN single point with band energies (4 atoms, 432 k-points, bands at 4 k-points): 4 s on 4 vCPUs (AMD EPYC).", "Our DFT code, r²SCAN DFPT Γ-point phonons, permittivity and Born charges with their ground state (4 atoms, 8×8×8 k-mesh, further k-points of its own for the field's response): 17 s on 4 vCPUs (AMD EPYC).", "pydefect, finite-size charge corrections, 10 runs: 2 to 4 s each on 4 vCPUs, summing to 25 s.", "Its runs, timed or not, include those on the perfect crystal, and any on an element, but not those behind its hull of competing phases."]}}